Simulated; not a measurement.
{"formula": "YbMgGe", "space_group": "Pnma", "property": "plasma frequency and Fermi velocity", "method": {"name": "r²SCAN", "program": "The DFT code and BoltzTraP2 26.3.1", "known_error": "In our tests on 28 metals, its plasma frequencies missed the measured ones by 13% in the median and were mostly too high, most of all in the magnets Fe and FeSn, at 1.7 and 2.6 times the measured."}, "notes": ["BoltzTraP2 interpolated the bands from 924 irreducible k-points. The sums over the Fermi surface are at 300 K, without spin–orbit coupling. The plasma frequency is Drude's, unscreened. All electrons are taken to have one mean free path λ, which isn't calculated. Correlations that make electrons heavier are left out.", "The remaining notes are on the crystal's structure and ground state.", "A real form can lie above another if it is made at high pressure or temperature. DFT can also misrank two forms, as r²SCAN puts rutile above anatase, and hcp Co above bcc.", "r²SCAN binds trivalent Yb too weakly, by about 0.6 eV for each Yb atom beyond its usual error, and divalent YbCl₂ by 0.4, in our tests against measurement. It also puts Yb's filled 4f levels too high, which narrows the gap of a compound of divalent Yb or closes it."], "caution": "The crystal's structure or ground state is in some doubt; see the notes after the results.", "structure": {"cell": {"a": 7.299, "b": 4.358, "c": 8.41}, "sites": [["Yb", "4c", 0.0239, 0.25, 0.1799], ["Mg", "4c", 0.1435, 0.25, 0.5615], ["Ge", "4c", 0.2619, 0.25, 0.8827]], "relaxed_in": "r²SCAN", "starting_structure": "a calculated one from the Materials Project"}, "values": {"plasma_frequency_eV": 1.46, "rms_fermi_velocity_1e5_m_per_s": 1.77, "resistivity_times_mean_free_path_1e-16_ohm_m2": 47.1, "lowest_plasma_frequency_eV": 1.18, "highest_plasma_frequency_eV": 1.75, "resistivity_times_mean_free_path_along_best_axis_1e-16_ohm_m2": 33.2, "resistivity_times_mean_free_path_along_worst_axis_1e-16_ohm_m2": 67.0}, "ground_state": {"method": "r²SCAN", "program": "dft", "energy_above_hull_meV_per_atom": 10, "magnetic_order": "none"}, "notes_on_the_results": {"notes": ["The plasma frequency is 1.75 eV along b, 1.42 along c and 1.18 along a, with a root mean square of 1.46. On their own k-mesh, these sums have 0.58 states per eV and atom at the Fermi level.", "The resistivity times λ is 33.2 × 10⁻¹⁶ Ω m² along b, 53.5 along c and 67.0 along a, with a harmonic mean of 47.1.", "The remaining notes are on the crystal's structure and ground state.", "The crystal lies 10 meV per atom above another structure of this formula, one built by analogy in space group P-62m.", "Spin–orbit coupling takes the ground state's density of states at the Fermi level from 0.69 to 4.79 per eV per atom. So large a change may come from a sharp peak, and is then unreliable."]}, "run_times": {"this_property": ["r²SCAN single point with band energies, 7 runs (12 atoms, 168 k-points): from 20 s (bands at 60 k-points) to 74 s (bands at 924 k-points) on 16 vCPUs (AMD EPYC), summing to 4.5 min.", "BoltzTraP2, band interpolation and Boltzmann transport, 4 runs (12 atoms, 32 bands): from 12 s (360 irreducible k-points) to 19 s (150 irreducible k-points) on 4 vCPUs (Intel Xeon), summing to 66 s.", "Together these used 76 vCPU-minutes."]}}